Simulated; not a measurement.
{"formula": "La8Ir3", "space_group": "R-3", "property": "orbital make-up of the electronic states", "method": {"name": "r²SCAN, with Löwdin's projections of the states", "program": "our DFT code", "known_error": "In our tests on 61 crystals, our DFT code and VASP agreed within 0.05 eV on a centre and 1 point on a share nine times in ten, but another choice of orbitals often changes a share by 10 to 60% of itself, and typically moves a centre by 0.1 eV, or by 0.3 for an early metal's d and 0.7 for a metal's p."}, "notes": ["Our DFT code projects the states on free atoms' orbitals, made orthogonal by Löwdin's method, and our own script averages over energy, so counts and shares are approximate.", "A shell's centre is the mean energy of the middle 80% of its filled states, over all its element's atoms, and its marks are the means around their 10% and 90% points. Its count includes its share of the bonds, so a formally empty shell has one too.", "Energies are from the Fermi level, and states are counted down to −12 eV, or −17 for La 5d. A shell may have gaps between its marks, so its centre is a mean and needn't be a level. Weight in a distant band can pull a mark far out, and the centre too.", "Densities of states are of both spins, and are converged to about 5%, except beside narrow peaks and in dips. Those at the Fermi level are averaged over about 0.1 eV, so beside a steep edge they take in its tail.", "The rest of the states lies in shells that aren't named, such as most elements' outer s, or in no orbital, as between the atoms. Most metals' empty p shells aren't projected on, so their neighbours' counts and shares take in part of that weight.", "The d shell of La is wide enough to take in part of the neighbours' states, so its weight in the filled states and at the Fermi level can be too high.", "The f shell of La is empty in the free atom, so its count is mixed in from other states, and its weight in the filled states and at the Fermi level depends much on the projection.", "These states are calculated without spin–orbit coupling, which would split Ir 5d."], "values": {"filled_shells": {"La 5d": {"electrons_per_atom": 2.1, "centre_eV": -1.76, "lower_mark_eV": -3.5, "upper_mark_eV": -0.2}, "La 4f": {"electrons_per_atom": 0.2, "centre_eV": -1.99, "lower_mark_eV": -3.3, "upper_mark_eV": -0.2}, "Ir 5d": {"electrons_per_atom": 7.9, "centre_eV": -2.86, "lower_mark_eV": -3.4, "upper_mark_eV": -2.2}}, "states_at_the_fermi_level_per_eV_per_atom": 1.06, "mean_states_per_eV_per_atom_in_ranges_from_the_fermi_level": {"−1.5 to 0 eV": 0.83, "−0.3 to 0 eV": 0.96, "0 to 0.3 eV": 0.98, "0 to 1.5 eV": 1.38}, "shares_at_the_fermi_level_percent": {"La 5d": 74, "La 4f": 7, "Ir 5d": 5, "the rest": 14}, "states_at_the_fermi_level_per_eV_per_atom_of_its_element": {"La 5d": 1.08, "La 4f": 0.1, "Ir 5d": 0.2}}, "structure": {"cell": {"a": 10.136, "c": 12.306}, "sites": [["La", "6c", 0, 0, 0.1633], ["La", "18f", 0.0587, 0.2829, 0.612], ["Ir", "9d", 0.5, 0, 0.5]], "relaxed_in": "r²SCAN", "starting_structure": "a calculated one from the Alexandria database"}, "ground_state": {"method": "r²SCAN", "program": "our DFT code", "energy_above_hull_meV_per_atom": 65, "magnetic_order": "none"}, "notes_on_the_results": {"notes": ["Within 1.5 eV of the Fermi level the density of states, per eV and atom and averaged over about 0.1 eV, is highest (1.90) at the upper end of that range. Within 1.5 eV of the Fermi level it is lowest (0.46) at −1.40 eV."]}, "run_times": {"this_property": ["Our DFT code, r²SCAN single point with density of states (11 atoms, 5×5×5 k-mesh, 9×9×9 k-mesh for the density of states): 41 s on 16 vCPUs (Intel Xeon)."]}}